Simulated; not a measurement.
{"formula": "Na3Li2AlF9", "space_group": "P-3m1", "property": "magnetic ground state among collinear orders", "method": {"name": "r²SCAN", "program": "dft", "known_error": "On oxides and halides that come out as metals without a U in our tests, it told rightly whether a magnet has a net moment or is an antiferromagnet in 25 of 44, and gave moments to 32 of 38 that have no magnetic order. Its competing phases and elements may have used any of our builds. Put on one zero, their energies agreed within 0.13 meV per atom in nine of ten, but about one magnetic run in fifty ended in another state."}, "notes": ["The moments are spins alone, and a site's is that within a sphere whose radius is about 0.4 of its atom's shortest bond.", "A label such as F1 counts that element's sites, in the structure's order.", "r²SCAN can give a metal moments that are too large, or that the real one lacks, and can choose the wrong order."], "caution": "Some of these results are doubtful; see the notes after them.", "structure": {"cell": {"a": 5.223, "c": 6.728}, "sites": [["Na", "1a", 0, 0, 0], ["Na", "2d", "1/3", "2/3", 0.3171], ["Li", "2d", "1/3", "2/3", 0.8113], ["Al", "1b", 0, 0, 0.5], ["F", "3e", 0.5, 0, 0], ["F", "6i", 0.1603, 0.8397, 0.6554]], "relaxed_in": "r²SCAN", "starting_structure": "a calculated one from the Alexandria database"}, "values": {"magnetic_order": "ferromagnetic", "kind_of_order_is_decided_in_this_method": false, "net_moment_μB_per_formula_unit": 1.0, "magnetisation_T": 0.073, "site_moments_μB": {"F1": 0.33}, "spin_polarisation_at_fermi_level_percent": -100, "whole_band_gap_of_the_insulating_spin_eV": 7.97, "list_of_orders": [{"order": "parallel spins", "energy_meV_per_magnetic_atom": 0}, {"order": "spins opposed in none of the F1–F1 pairs at 2.61 Å and all at 6.73 Å", "energy_meV_per_magnetic_atom": 0.0}, {"order": "spins opposed in 1/3 of the F1–F1 pairs at 2.61 Å and none at 6.73 Å", "energy_meV_per_magnetic_atom": 37}, {"order": "spins opposed in 2/3 of the F1–F1 pairs at 2.61 Å and all at 6.73 Å (0.3 μB on only 1/3 of the F)", "energy_meV_per_magnetic_atom": 64}]}, "ground_state": {"method": "r²SCAN", "program": "dft", "energy_above_hull_meV_per_atom": 71}, "notes_on_the_results": {"notes": ["By their coarse meshes of k-points, the list's energies can be several meV off.", "The polarisation is averaged over about 0.1 eV, and is negative since it favours the minority spin.", "The magnetic order is undecided, since the lowest states are too close to rank with confidence. One of them has opposed spins and no net moment, and the values are for another.", "This is the lowest state found from seven collinear starts. The list's distances and energies, per magnetic atom, are from rougher runs with fewer k-points, on the structure relaxed from parallel spins. With the full k-points, and relaxed only where that promised a gain, the best other state lies within 0.1 meV per magnetic atom of it. The list leaves out the state without moments, which lies at +81. The atoms that count as magnetic here are 1/3 of the F.", "The ground state's Fermi level lies about 0.3 eV below a gap of about 7.4 eV, with 1 hole between them for every 15 atoms. It is a half-metal, with its gap in the majority spin. The crystal's carriers and moments are those of holes in its anions' p bands. A functional without exact exchange spreads such holes too far, and so can a hybrid on the same symmetric structure. A real crystal would probably trap them, on single anions or in bonds between two, and not be a magnetic metal."]}}